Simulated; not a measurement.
{"formula": "ScZnIn", "space_group": "P6_3mc", "property": "electric field gradients and quadrupole couplings", "method": {"name": "r²SCAN", "program": "dft", "known_error": "In our tests on 74 crystals, 83 quadrupole couplings of various elements lay typically 10% from the measured ones, and within 25% four times in five, though small ones can be far off."}, "notes": ["The gradients are for atoms at rest. Vzz is the tensor's principal value of largest size. A coupling is the size of eQVzz/h, for the isotope's tabulated quadrupole moment Q (Stone, IAEA, INDC(NDS)-0833, 2021).", "Spin–orbit coupling is left out, which can move the gradients at and beside In. In our tests it moved some heavy elements' by next to nothing, and Bi's in Bi₂Se₃ by over half."], "caution": "Some of these results are doubtful; see the notes after them.", "values": {"sites": {"Sc": {"Vzz_1e21_V_per_m2": -2.04, "asymmetry": 0.0, "isotope": "45Sc", "quadrupole_coupling_size_MHz": 10.8, "highest_NQR_line_MHz": 2.32}, "Zn": {"Vzz_1e21_V_per_m2": 2.18, "asymmetry": 0.0, "isotope": "67Zn", "quadrupole_coupling_size_MHz": 6.44, "highest_NQR_line_MHz": 1.93}, "In": {"Vzz_1e21_V_per_m2": 6.43, "asymmetry": 0.0, "Vzz_axis": "along c (towards a neighbouring Zn)", "isotope": "115In", "quadrupole_coupling_size_MHz": 120, "highest_NQR_line_MHz": 20.0}}}, "structure": {"cell": {"a": 4.492, "c": 6.896}, "sites": [["Sc", "2a", 0, 0, 0], ["Zn", "2b", "1/3", "2/3", 0.1873], ["In", "2b", "1/3", "2/3", 0.7759]], "relaxed_in": "r²SCAN", "starting_structure": "a calculated one, made by putting other elements into a structure from the Materials Project or the Crystallography Open Database and relaxing it with the learned potential PET-OMat"}, "ground_state": {"method": "r²SCAN", "program": "dft", "energy_above_hull_meV_per_atom": 0, "magnetic_order": "none"}, "notes_on_the_results": {"notes": ["By Löwdin's projections, In's p orbital along the axis of Vzz holds 1.00 electrons, and the two across it 1.10 each on average. These counts move charge from anions to cations, so they compare only between sites with like neighbours, and to about 0.03 electron. In our tests an imbalance of under 0.2 electron followed the gradient poorly.", "At Sc and Zn, a coarser mesh of k-points may change the gradient by up to a quarter, or by 0.04 × 10²¹ V/m² where it is small."]}, "run_times": {"this_property": ["r²SCAN single point with electric field gradients, 2 runs (6 atoms): 19 s (1,764 k-points) and 36 s (3,888 k-points) on 4 vCPUs (AMD EPYC).", "r²SCAN single point (6 atoms, 847 k-points): 14 s on 4 vCPUs (AMD EPYC).", "Together these used 4.6 vCPU-minutes."]}}